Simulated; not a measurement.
{"formula": "Si", "space_group": "Fd-3m", "property": "Seebeck coefficient against doping and temperature", "of": {"carriers": "holes"}, "method": {"name": "Boltzmann equation at a constant relaxation time, on HSE06's bands with spin–orbit coupling, as our own script fitted them to its levels and r²SCAN's", "program": "The DFT code and BoltzTraP2 26.3.1", "known_error": "In our tests on 16 doped crystals with gaps under 1 eV in r²SCAN, it missed 66 measured coefficients by 20 μV/K in the median, and nine in ten by under 70."}, "notes": ["BoltzTraP2 interpolated the bands from 404 k-points that symmetry leaves distinct, and misses further points near the edges by about 1 meV.", "Each mass is that of one parabolic band with as many holes and the same conductivity or Seebeck coefficient. Those are of the holes alone, and count the undoped crystal's own among them.", "While one sign of carrier conducts, the coefficient depends on how the relaxation time changes with energy, and not on its length. The second set of values has scattering in proportion to the density of states, which in doped crystals missed measurements by more, nearly always falling short, and sometimes had the wrong sign.", "The highest power factor is sought among the dopings of 10¹⁷ to 10²¹ per cm³ that give the coefficient the carriers' own sign, and leave the Fermi level within 0.5 eV of the gap.", "Doping only moves the Fermi level in the static crystal's bands, which is crude at 10²¹ per cm³. Phonon drag and polarons are left out, and whether the crystal can be so doped or so heated isn't calculated."], "caution": "Some of these results are doubtful; see the notes after them.", "structure": {"origin_choice": 2, "cell": {"a": 5.444}, "sites": [["Si", "8a", 0.125, 0.125, 0.125]], "relaxed_in": "r²SCAN", "starting_structure": "a measured one from the Crystallography Open Database"}, "values": {"net_doping_per_cm3": [1e+18, 1e+19, 1e+20, 1e+21], "seebeck_coefficient_microvolt_per_K": {"300 K": [504, 310, 140, 35], "600 K": [602, 404, 214, 69], "900 K": [632, 457, 263, 99]}, "seebeck_coefficient_with_scattering_by_density_of_states_microvolt_per_K": {"300 K": [419, 234, 99, 20], "600 K": [539, 344, 166, 41], "900 K": [579, 401, 212, 63]}, "conductivity_over_relaxation_time_1e18_per_ohm_m_s": {"300 K": [0.08, 0.8, 8.0, 74], "600 K": [0.079, 0.79, 7.9, 73], "900 K": [0.08, 0.78, 7.7, 72]}, "undoped_seebeck_coefficient_microvolt_per_K": {"600 K": -95, "900 K": -58}, "undoped_seebeck_coefficient_with_scattering_by_density_of_states_microvolt_per_K": {"600 K": -58, "900 K": -12}, "undoped_conductivity_over_relaxation_time_1e18_per_ohm_m_s": {"600 K": 0.00024, "900 K": 0.018}, "undoped_carriers_of_each_sign_per_cm3": {"600 K": 1400000000000000.0, "900 K": 1.1e+17}, "fermi_level_below_the_valence_band_top_eV": {"300 K": [-0.08, -0.01, 0.07, 0.31], "600 K": [-0.22, -0.1, 0.04, 0.31], "900 K": [-0.38, -0.2, -0.01, 0.29]}, "conductivity_mass_in_electron_masses": {"300 K": [0.35, 0.35, 0.35, 0.38], "600 K": [0.36, 0.36, 0.36, 0.38], "900 K": [0.36, 0.36, 0.36, 0.39]}, "seebeck_mass_in_electron_masses": {"300 K": [1.1, 1.1, 1.2, 1.2], "600 K": [1.2, 1.2, 1.2, 1.2], "900 K": [1.2, 1.2, 1.2, 1.2]}, "highest_power_factor_over_relaxation_time_1e10_W_per_m_K2_s": {"300 K": 16, "600 K": 42, "900 K": 75}, "doping_at_that_power_factor_per_cm3": {"300 K": 1e+20, "600 K": 3e+20, "900 K": 5e+20}, "seebeck_coefficient_at_that_power_factor_microvolt_per_K": {"300 K": 125, "600 K": 138, "900 K": 136}, "gap_of_these_bands_eV": 1.13}, "ground_state": {"method": "r²SCAN", "program": "dft", "energy_above_hull_meV_per_atom": 0, "magnetic_order": "none"}, "notes_on_the_results": {"notes": ["The bands are r²SCAN's, corrected by a fit to HSE06's own levels at 64 k-points. Near the edges the fit misses a point that is left out of it by about 4 meV, on average.", "The bands have a gap of 1.13 eV, against a gap of 0.76 eV in r²SCAN with spin–orbit coupling.", "Within 0.3 eV of their top, the valence bands have maxima at Γ (one valley, shared by 2 bands) and at Γ (one valley, 0.05 eV lower).", "The undoped crystal's own electrons and holes change the coefficient by 10 μV/K or more up to 10¹⁸ per cm³ at 900 K, and the second set's often at heavier doping and lower temperature too. Those values hang on the gap, and on giving electrons and holes the same relaxation time.", "The undoped values hang on the gap, and the coefficient above all on the assumption that electrons and holes have the same relaxation time. At 600 K they hold only for a perfect crystal, since a real one's defects can outnumber so few carriers. At 600 K the coefficient can be tens of μV/K off, since the sums count no state over 18 kT from the Fermi level. At 300 K the gap is too wide for the sums to give them.", "The remaining notes are on the crystal's structure and ground state.", "At its size, the gap in r²SCAN is typically 20 to 40% too narrow, by our tests, and can be under half the real one."]}, "run_times": {"this_property": ["r²SCAN+SOC single point with band energies, 7 runs (2 atoms, 432 k-points): from 3 s (bands at 16 k-points) to 10 s (bands at 182 k-points) on 4 vCPUs, summing to 33 s.", "Gaussian-process model of a hybrid's correction to the bands, 3 runs: 1 to 2 s each on 4 vCPUs (AMD EPYC), summing to 4 s.", "HSE06+SOC single point with band energies, 2 runs (2 atoms, 6×6×6 k-mesh, light settings): 51 s (bands at 20 k-points) and 61 s (bands at 28 k-points) on 16 vCPUs (AMD EPYC).", "BoltzTraP2, band interpolation and Boltzmann transport (2 atoms, 5 bands, 404 irreducible k-points): 32 s on 4 vCPUs (AMD EPYC).", "BoltzTraP2, band interpolation and search for valleys (2 atoms, 5 bands, 404 irreducible k-points): 37 s on 4 vCPUs (AMD EPYC).", "Together these used 37 vCPU-minutes."]}}